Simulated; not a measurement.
{"formula": "CuAlS2", "space_group": "I-42d", "property": "refractive index and optical absorption", "method": {"name": "r²SCAN by independent particles, moved to HSE06's gap, without excitons, local fields, phonons or spin–orbit coupling", "program": "dft", "known_error": "In our tests on 54 crystals with direct gaps over 1.2 eV, it missed the refractive index measured below the gap by 3% on average, while Abbe numbers were about a quarter too high, and absorption near the edge was often only half the measured."}, "notes": ["The onsets share the error of HSE06's gap. In our tests on 80 compounds of Cu or Ag, HSE06 missed the measured gap by 0.35 eV on average, and was usually too narrow.", "The remaining notes are on the crystal's structure and ground state.", "r²SCAN puts Cu's and Ag's filled d levels too high, so such a compound's gap is typically 0.6 to 1.1 eV too narrow, and can close."], "values": {"refractive_index_at_long_wavelengths": 2.37, "electronic_permittivity": 5.6, "refractive_index_at_589_nm": 2.47, "refractive_index_at_589_nm_by_polarisation": {"across c": 2.48, "along c": 2.46}, "birefringence_at_long_wavelengths": 0.018, "birefringence_at_589_nm": 0.019, "abbe_number": 17, "onset_of_direct_absorption_at_1_per_μm_eV": 3.35, "onset_above_band_gap_eV": 0.19, "onset_of_direct_absorption_at_10_per_μm_eV": 4.16, "direct_absorption_at_589_nm_per_μm": 0, "efficiency_of_an_ideal_solar_cell_0.5_μm_thick_by_direct_absorption_percent": 2.1}, "measured": ["Measured: refractive index 2.4 (chalcopyrite)."], "structure": {"cell": {"a": 5.294, "c": 10.478}, "sites": [["Cu", "4a", 0, 0, 0], ["Al", "4b", 0, 0, 0.5], ["S", "8d", 0.2568, 0.25, 0.125]], "relaxed_in": "r²SCAN", "starting_structure": "a measured one from the Crystallography Open Database"}, "ground_state": {"method": "r²SCAN", "program": "dft", "energy_above_hull_meV_per_atom": 0, "magnetic_order": "none"}, "notes_on_the_results": {"notes": ["Every transition is moved up by 0.88 eV, which makes the least direct gap 3.16 eV, as in HSE06. That is also its band gap.", "The transition across r²SCAN's least direct gap, at Γ, is allowed: its Kane energy 2|p|²/m is 1.4 eV, as a mean over polarisations (0.00 across c and 4.1 along c). That is summed over the 2 transitions within about 0.03 eV of the lowest.", "Some polarisation reaches 1 per μm at 3.22 eV, and at 3.38 eV all of them do, a spread of 0.16 eV. By axis, it is first reached at 3.38 eV across c and 3.22 eV along c.", "Up to 10 eV, the mean ε₂, smoothed, has peaks of 7.7 at 5.6 eV and 12 at 8.3 eV.", "Sunlight (AM1.5G) offers 1.2 mA/cm² above the band gap of 3.16 eV, of which a film 500 nm thick on a mirror, with no reflection at its front, absorbs 0.8. With only the radiative loss of a perfect absorber with that gap, a film's efficiency would be 2.1%."]}, "run_times": {"this_property": ["HSE06 single point with band energies (8 atoms, 75 k-points, bands at 2 k-points): 15 s on 16 vCPUs (AMD EPYC).", "r²SCAN single point with independent-particle optics, 2 runs (8 atoms, 147 k-points): 10 s (1 k-point for the optics, 14 empty bands) and 51 s (30 empty bands) on 4 vCPUs.", "Together these used 8.1 vCPU-minutes."]}}